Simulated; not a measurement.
{"formula": "K2Pa2Te5", "space_group": "Cmce", "property": "orbital make-up of the electronic states", "method": {"name": "r²SCAN+rVV10, with Löwdin's projections of the states", "program": "our DFT code", "known_error": "In our tests on 61 crystals, our DFT code and VASP agreed within 0.05 eV on a centre and 1 point on a share nine times in ten, but another choice of orbitals often changes a share by 10 to 60% of itself, and typically moves a centre by 0.1 eV, or by 0.3 for an early metal's d and 0.7 for a metal's p."}, "notes": ["Our DFT code projects the states on free atoms' orbitals, made orthogonal by Löwdin's method, and our own script averages over energy, so counts and shares are approximate.", "A shell's centre is the mean energy of the middle 80% of its filled states, over all its element's atoms, and its marks are the means around their 10% and 90% points. Its count includes its share of the bonds, so a formally empty shell has one too.", "Energies are from the valence-band top, and states are counted down to −12 eV, or −17 for K 3p, Pa 6d, Te 5s and Te 5p. A shell may have gaps between its marks, so its centre is a mean and needn't be a level. Weight in a distant band can pull a mark far out, and the centre too.", "In reality the 5f states of Pa are much changed by spin–orbit coupling and by correlation, which are left out, so their figures are only a rough guide.", "The shares of the highest filled and the lowest empty state are means over any states that are degenerate with them. Those within 0.3 eV can differ, since a flatter band nearby can outweigh that state.", "The rest of the states lies in shells that aren't named, such as most elements' outer s, or in no orbital, as between the atoms. Most metals' empty p shells aren't projected on, so their neighbours' counts and shares take in part of that weight.", "The d shell of Pa is wide enough to take in part of the neighbours' states, so its weight in the filled states can be too high.", "These states are calculated without spin–orbit coupling, which would split Te 5p, and could mix or swap the make-up of the band edges.", "The remaining notes are on the crystal's structure and ground state.", "Few compounds of Pa have been made, so a missing competing phase is likelier than usual.", "A partly filled 5f shell has several states in r²SCAN, and a calculation can end in one that is up to 0.1 eV per atom above the lowest, with another gap and another ranking of the magnetic orders.", "With spin–orbit coupling a gap in r²SCAN+rVV10 is usually too narrow, so it needn't be nearer the real one than the gap without.", "r²SCAN+rVV10 can choose the wrong magnetic order, or give one to a crystal that really has none."], "caution": "The crystal's structure or ground state is in some doubt; see the notes after the results.", "values": {"filled_shells": {"K 3p": {"electrons_per_atom": 6.0, "centre_eV": -14.69, "lower_mark_eV": -14.7, "upper_mark_eV": -14.6}, "Pa 6d": {"electrons_per_atom": 2.7, "centre_eV": null, "lower_mark_eV": null, "upper_mark_eV": -1.4}, "Pa 5f": {"electrons_per_atom": 1.8, "centre_eV": -1.15, "lower_mark_eV": -3.1, "upper_mark_eV": -0.1}, "Te 5s": {"electrons_per_atom": 1.7, "centre_eV": -11.08, "lower_mark_eV": -11.7, "upper_mark_eV": -9.7}, "Te 5p": {"electrons_per_atom": 4.5, "centre_eV": -2.7, "lower_mark_eV": -4.3, "upper_mark_eV": -1.2}}, "shares_within_0.3_eV_of_the_valence_band_top_percent": {"Pa 5f": 91, "Te 5p": 5, "Pa 6d": 3, "the rest": 1}, "shares_within_0.3_eV_of_the_conduction_band_bottom_percent": {"Pa 5f": 83, "Pa 6d": 12, "Te 5p": 3, "the rest": 2}, "shares_of_the_highest_filled_state_percent": {"Pa 5f": 83, "Te 5p": 11, "Pa 6d": 5, "the rest": 1}, "shares_of_the_lowest_empty_state_percent": {"Pa 5f": 61, "Pa 6d": 31, "Te 5p": 3, "Te 5s": 1, "the rest": 4}, "other_spins_edge_below_the_valence_band_top_eV": 0.5, "other_spins_edge_above_the_conduction_band_bottom_eV": 0.39, "top_and_bottom_have_opposite_spins": false}, "structure": {"cell": {"a": 16.935, "b": 8.509, "c": 8.473}, "sites": [["K", "8d", 0.204, 0, 0], ["Pa", "8f", 0, 0.1457, 0.3423], ["Te", "4a", 0, 0, 0], ["Te", "16g", 0.1184, 0.1499, 0.6471]], "relaxed_in": "r²SCAN+rVV10", "starting_structure": "a calculated one from the Alexandria database"}, "ground_state": {"method": "r²SCAN+rVV10", "program": "our DFT code", "energy_above_hull_meV_per_atom": 2, "magnetic_order": "ferromagnetic", "kind_of_order_is_decided_in_this_method": false}, "notes_on_the_results": {"notes": ["Part of Pa 6d lies far down, among the s bands, which pull its lower mark down to −11.0 eV, and can pull its centre too, which comes out at −3.95 eV, so neither is given as a value.", "The highest energy at which K 3p holds most of the states is −14.61 eV, and the next band begins 2.20 eV above that.", "The remaining notes are on the crystal's structure and ground state.", "The ground state's moments on protactinium are the spins alone, without the orbital moments that spin–orbit coupling brings. The real moments on protactinium, and their order, may be quite different, or they may vanish.", "The magnetic order is undecided, since the lowest states are too close to rank with confidence.", "In r²SCAN+rVV10, a gap as narrow as this crystal's is often half the real one, or less."]}, "run_times": {"this_property": ["Our DFT code, r²SCAN+rVV10 single point with density of states (18 atoms, 4×4×4 k-mesh, 448-point k-mesh for the density of states, spin-polarised): 4.7 min on 16 vCPUs (Intel Xeon)."]}}